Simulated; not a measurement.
{"formula": "Ti2AgAl", "space_group": "P4/mmm", "property": "a calculation that gave no result", "of": {"calculation": "magnetocrystalline anisotropy", "settings": {"functional": "r2SCAN", "self-consistent": false}}, "method": {"name": "magnetocrystalline anisotropy, for the crystal as relaxed in r²SCAN", "program": "dft"}, "notes": ["The remaining notes are on the crystal's structure and ground state.", "r²SCAN can give a metal moments that are too large, or that the real one lacks, and can choose the wrong order."], "caution": "The crystal's structure or ground state is in some doubt; see the notes after the results.", "structure": {"cell": {"a": 2.854, "c": 8.147}, "sites": [["Ti", "2g", 0, 0, 0.258], ["Ag", "1c", 0.5, 0.5, 0], ["Al", "1d", 0.5, 0.5, 0.5]], "relaxed_in": "r²SCAN", "starting_structure": "a calculated one from the Alexandria database"}, "ground_state": {"method": "r²SCAN", "program": "dft", "energy_above_hull_meV_per_atom": 51, "magnetic_order": "antiferromagnetic", "kind_of_order_is_decided_in_this_method": false}, "notes_on_the_results": {"notes": ["The anisotropy is not settled, since the spins' response to spin–orbit coupling could not be solved.", "The remaining notes are on the crystal's structure and ground state.", "The magnetic order is undecided, since the lowest states are too close to rank with confidence."]}, "run_times": {"this_calculation": ["r²SCAN single point with force-theorem magnetic anisotropy, stopped by an error (8 atoms, 507 k-points, spin-polarised): 20 s on 16 vCPUs (AMD EPYC)."]}}